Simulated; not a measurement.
{"material": "BaHf₀.₅Ti₀.₅O₃/SrSnO₃ on KNbO₃(001)", "family": "junctions of perovskite oxides", "design": {"substrate": "KNbO3", "face": "001", "first": "BaHf0.5Ti0.5O3", "second": "SrSnO3"}, "junction": "BaHf₀.₅Ti₀.₅O₃/SrSnO₃ on KNbO₃(001)", "structure": "perovskite", "substrate": "KNbO₃", "face": "(001)", "method": {"program": "dft", "version": "0.2.0 for most permittivities and relaxations of superlattices", "settings": "PAW at 520 eV. Each layer is relaxed in r²SCAN as a strained bulk crystal. Its band edges are those of a dielectric-dependent hybrid, which is PBE0 with its share of exact exchange set once to the inverse of the layer's electronic permittivity in r²SCAN. r²SCAN adds the shifts from a finer k-mesh and from spin–orbit coupling. The potentials at the atoms of an r²SCAN superlattice line up the two layers, whose middles are held while the interfaces relax, and the barriers are the mean of its two interfaces'."}, "check_against_measurements": {"summary": "The barrier for holes was compared with five measured junctions (Schafranek et al., 2011; Treske et al., 2015; Baniecki et al., 2017; Kim et al., 2019; Hoffmann et al., 2026), which are too few for a verdict. Two of the five are photoemission values that their authors think 0.3 and 0.4 eV too small, and two more junctions were left out since laboratories disagree. Its mean error was 0.58 eV in a value, more than the measured values' mean size of 0.34 eV, and 0.43 eV in a change between two junctions, which beats predicting no change (0.73 eV) only through one of the five. Two barriers calculated as 1.1 eV were measured as 0.16 and 0.30 eV, and one calculated as −0.54 eV as 0.15 eV. HSE06, which hadn't been chosen beforehand, did better on the same five, with 0.37 eV in a value and 0.16 eV in a change. The barrier for electrons did worse than predicting no change, with a mean error of 1.2 eV on six junctions, whose values were derived from valence offsets and gaps, or from tunnelling fits that their authors call underestimates (Kim et al., 2017 and 2019; Cho et al., 2021). Alloys and the gaps are unchecked.", "properties": {"barrier for holes": {"bar": "missed, with too few cases, an error in a change of 0.43 eV, against a bar of 0.35 and 0.73 for predicting no change, and an error in a value of 0.58 eV, against a bar of 0.17", "least_change_taken_as_resolved": "0.75 eV"}}, "failed": {"barrier for electrons": "an error in a change of 0.83 eV, against a bar of 0.13 and 0.27 for predicting no change"}}, "warnings": "An alloy is one small ordered cell, the interfaces are undoped, and the atoms don't vibrate. Whether a layer could be grown, or would relax its strain, separate or take another structure, is untested. Each bulk layer keeps a centre of inversion, so a ferroelectric is calculated unpolarised. The superlattice's free planes can polarise. In five junctions with a titanate, barring their moves in the plane changed the r²SCAN line-up by up to 0.05 eV. Relaxed in the DFT code's r²SCAN, eleven alloys' lattice constants lay from 0.1% below to 0.8% above the interpolated ones, so an alloy's strains can be out by that much. Two B cations in equal amounts are in rock-salt order, whose gap may be far from a random alloy's. The layers share an AO plane at one interface and a BO₂ plane at the other, and the barriers are the mean of the two. Those planes leave no charge even where the cations' valences differ, so any electron gas is left out.", "definitions": "The barrier for electrons is the second layer's conduction edge less the first's, and that for holes is the first's valence edge less the second's. Of the four methods, the last is the result, and the only one that the check against measurements speaks of. The substrate only sets the lattice in the plane. Strain is positive under tension, against a lattice that in an alloy is interpolated linearly between calculated ones.", "barriers_from_the_first_layer_into_the_second_eV": {"r²SCAN": {"electrons": -0.265, "holes": 0.165}, "HSE06": {"electrons": -0.531, "holes": 0.258}, "dielectric-dependent hybrid": {"electrons": -0.376, "holes": 0.589}, "that hybrid with spin–orbit coupling": {"electrons": -0.345, "holes": 0.589}}, "calculated_alignment": "staggered (type II)", "layers": [{"material": "BaHf₀.₅Ti₀.₅O₃", "is_an_ordered_model_of_an_alloy": true, "strains_along_the_cell_vectors_in_the_plane_percent": [-2.18, -2.18], "principal_strains_in_the_plane_percent": [-2.18, -2.18], "strain_along_the_growth_percent": 1.35, "mean_bonds_A": {"Hf–O": 2.074, "Ti–O": 1.971}, "mean_B_O_B_angles_degrees": {"in the plane": 180.0, "across the plane": 180.0}, "electronic_permittivity_r2scan": 5.03, "share_of_exact_exchange": 0.199, "orbitals_of_the_edges_r2scan": {"valence": {"O 2p": 1.0}, "conduction": {"O 2p": 0.02, "Hf 5d": 0.263, "Ti 3d": 0.715}}, "gap_eV": {"r²SCAN": 2.905, "HSE06": 4.005, "dielectric-dependent hybrid": 4.276, "that hybrid with spin–orbit coupling": 4.25}, "structure_before_relaxing_A": {"symbols": ["O", "O", "O", "O", "O", "O", "O", "O", "O", "O", "O", "O", "Hf", "Ti", "Ti", "Hf", "Ba", "Ba", "Ba", "Ba"], "cell": [[5.652, 0.0, 0.0], [0.0, 5.652, 0.0], [0.0, 0.0, 8.279811]], "positions": [[1.2717, 1.5543, -0.207004], [4.0977, 1.2717, 0.207004], [1.5543, 4.3803, -0.207004], [4.3803, 4.0977, 0.207004], [0.282589, 0.0, 2.069953], [2.543411, 2.826, 2.069953], [1.2717, 1.5543, 4.346909], [4.0977, 1.2717, 3.932902], [1.5543, 4.3803, 4.346909], [4.3803, 4.0977, 3.932902], [-0.282589, 0.0, 6.209859], [3.108589, 2.826, 6.209859], [0.0, 0.0, 0.0], [2.826, 2.826, 0.0], [0.0, 0.0, 4.139906], [2.826, 2.826, 4.139906], [2.826, 0.0, 2.069953], [0.0, 2.826, 2.069953], [2.826, 0.0, 6.209859], [0.0, 2.826, 6.209859]]}, "structure_after_relaxing_A": {"symbols": ["O", "O", "O", "O", "O", "O", "O", "O", "O", "O", "O", "O", "Hf", "Ti", "Ti", "Hf", "Ba", "Ba", "Ba", "Ba"], "cell": [[5.652, 0.0, 0.0], [0.0, 5.652, 0.0], [-0.00012, 0.0, 8.280939]], "positions": [[1.453104, 1.453331, 8.280932], [4.198653, 1.453225, 8e-06], [1.453227, 4.198775, 8.280931], [4.198776, 4.198669, 7e-06], [-1e-05, 7e-06, 2.110988], [2.82595, 2.826007, 2.029482], [1.372593, 1.372775, 4.140477], [4.279164, 1.372669, 4.140462], [1.372716, 4.279331, 4.140477], [4.279287, 4.279225, 4.140462], [5.651891, -7e-06, 6.169951], [2.82593, 2.825993, 6.251457], [0.0, 0.0, 0.0], [2.826, 2.826, 0.0], [-6e-05, 0.0, 4.14047], [2.82594, 2.826, 4.14047], [2.825967, 4e-06, 2.070244], [-2.7e-05, 2.826004, 2.070226], [2.825913, -4e-06, 6.210695], [-9.3e-05, 2.825996, 6.210713]]}}, {"material": "SrSnO₃", "is_an_ordered_model_of_an_alloy": false, "strains_along_the_cell_vectors_in_the_plane_percent": [-1.24, -1.24], "principal_strains_in_the_plane_percent": [-1.24, -1.24], "strain_along_the_growth_percent": 1.01, "mean_bonds_A": {"Sn–O": 2.051}, "mean_B_O_B_angles_degrees": {"in the plane": 156.8, "across the plane": 160.4}, "electronic_permittivity_r2scan": 3.95, "share_of_exact_exchange": 0.253, "orbitals_of_the_edges_r2scan": {"valence": {"O 2p": 0.992, "Sr 4p": 0.005}, "conduction": {"O 2s": 0.243, "O 2p": 0.197, "Sn 5s": 0.459, "Sr 4s": 0.008, "Sr 5s": 0.093}}, "gap_eV": {"r²SCAN": 2.806, "HSE06": 3.732, "dielectric-dependent hybrid": 4.489, "that hybrid with spin–orbit coupling": 4.494}, "structure_before_relaxing_A": {"symbols": ["O", "O", "O", "O", "O", "O", "O", "O", "O", "O", "O", "O", "Sn", "Sn", "Sn", "Sn", "Sr", "Sr", "Sr", "Sr"], "cell": [[5.652, 0.0, 0.0], [0.0, 5.652, 0.0], [0.0, 0.0, 8.154853]], "positions": [[1.2717, 1.5543, -0.20386], [4.0977, 1.2717, 0.20386], [1.5543, 4.3803, -0.20386], [4.3803, 4.0977, 0.20386], [0.282616, 0.0, 2.038713], [2.543384, 2.826, 2.038713], [1.2717, 1.5543, 4.281287], [4.0977, 1.2717, 3.873567], [1.5543, 4.3803, 4.281287], [4.3803, 4.0977, 3.873567], [-0.282616, 0.0, 6.11614], [3.108616, 2.826, 6.11614], [0.0, 0.0, 0.0], [2.826, 2.826, 0.0], [0.0, 0.0, 4.077427], [2.826, 2.826, 4.077427], [2.826, 0.0, 2.038713], [0.0, 2.826, 2.038713], [2.826, 0.0, 6.11614], [0.0, 2.826, 6.11614]]}, "structure_after_relaxing_A": {"symbols": ["O", "O", "O", "O", "O", "O", "O", "O", "O", "O", "O", "O", "Sn", "Sn", "Sn", "Sn", "Sr", "Sr", "Sr", "Sr"], "cell": [[5.652, 0.0, 0.0], [0.0, 5.652, 0.0], [0.0, 0.0, 8.175419]], "positions": [[1.192696, 1.631908, 7.908259], [4.018696, 1.194092, 0.26716], [1.633304, 4.457908, 7.908259], [4.459304, 4.020092, 0.26716], [0.347212, 0.064715, 2.043855], [2.478788, 2.890715, 2.043855], [1.192696, 1.631908, 4.354869], [4.018696, 1.194092, 3.82055], [1.633304, 4.457908, 4.354869], [4.459304, 4.020092, 3.82055], [5.304788, -0.064715, 6.131564], [3.173212, 2.761285, 6.131564], [0.0, 0.0, 0.0], [2.826, 2.826, 0.0], [0.0, 0.0, 4.087709], [2.826, 2.826, 4.087709], [2.854903, -0.151386, 2.043855], [-0.028903, 2.674614, 2.043855], [2.797097, 0.151386, 6.131564], [0.028903, 2.977386, 6.131564]]}}], "superlattice": {"thicknesses_A": {"BaHf₀.₅Ti₀.₅O₃": 22.8, "SrSnO₃": 26.6}, "atoms_held": [1, 3, 6, 8, 11, 14, 17, 20, 23, 26, 29, 31, 34, 36, 39, 42, 45, 48, 51, 53, 56, 59, 63, 66, 70, 73, 76, 79, 82, 85, 89, 92, 95, 98, 102, 105, 108, 111, 115, 118], "structure_before_relaxing_A": {"symbols": ["O", "O", "O", "O", "O", "O", "O", "O", "O", "O", "O", "O", "O", "O", "O", "O", "O", "O", "O", "O", "O", "O", "O", "O", "O", "O", "O", "O", "O", "O", "O", "O", "O", "Hf", "Hf", "Hf", "Ti", "Ti", "Ti", "Ti", "Ti", "Hf", "Hf", "Hf", "Ba", "Ba", "Ba", "Ba", "Ba", "Ba", "Ba", "Ba", "Ba", "Ba", "Ba", "O", "O", "O", "O", "O", "O", "O", "O", "O", "O", "O", "O", "O", "O", "O", "O", "O", "O", "O", "O", "O", "O", "O", "O", "O", "O", "O", "O", "O", "O", "O", "O", "O", "O", "O", "O", "O", "O", "O", "Sn", "Sn", "Sn", "Sn", "Sn", "Sn", "Sn", "Sn", "Sn", "Sn", "Sn", "Sn", "Sn", "Sr", "Sr", "Sr", "Sr", "Sr", "Sr", "Sr", "Sr", "Sr", "Sr", "Sr", "Sr", "Sr"], "cell": [[5.652, 0.0, 0.0], [0.0, 5.652, 0.0], [-0.00033, 0.0, 49.342694]], "positions": [[1.452894, 1.453331, 49.342687], [1.453104, 1.453331, 8.280932], [1.452984, 1.453331, 16.561871], [4.198533, 1.453225, 8.280947], [4.198413, 1.453225, 16.561886], [1.453017, 4.198775, 49.342686], [1.453227, 4.198775, 8.280931], [1.453107, 4.198775, 16.56187], [4.198656, 4.198669, 8.280946], [4.198536, 4.198669, 16.561885], [-1e-05, 7e-06, 2.110988], [5.65187, 7e-06, 10.391927], [5.65175, 7e-06, 18.672866], [2.82595, 2.826007, 2.029482], [2.82583, 2.826007, 10.310421], [2.82571, 2.826007, 18.59136], [1.372593, 1.372775, 4.140477], [1.372473, 1.372775, 12.421416], [1.372353, 1.372775, 20.702355], [4.279164, 1.372669, 4.140462], [4.279044, 1.372669, 12.421401], [4.278924, 1.372669, 20.70234], [1.372716, 4.279331, 4.140477], [1.372596, 4.279331, 12.421416], [1.372476, 4.279331, 20.702355], [4.279287, 4.279225, 4.140462], [4.279167, 4.279225, 12.421401], [4.279047, 4.279225, 20.70234], [5.651891, 5.651993, 6.169951], [5.651771, 5.651993, 14.45089], [2.82593, 2.825993, 6.251457], [2.82581, 2.825993, 14.532396], [2.82569, 2.825993, 22.813335], [-0.0, -0.0, -0.0], [5.65188, -0.0, 8.280939], [5.65176, -0.0, 16.561878], [2.82588, 2.826, 8.280939], [2.82576, 2.826, 16.561878], [5.65194, -0.0, 4.14047], [5.65182, -0.0, 12.421409], [5.6517, -0.0, 20.702348], [2.82594, 2.826, 4.14047], [2.82582, 2.826, 12.421409], [2.8257, 2.826, 20.702348], [2.825967, 4e-06, 2.070244], [2.825847, 4e-06, 10.351183], [2.825727, 4e-06, 18.632122], [5.651973, 2.826004, 2.070226], [5.651853, 2.826004, 10.351165], [5.651733, 2.826004, 18.632104], [2.825913, 5.651996, 6.210695], [2.825793, 5.651996, 14.491634], [5.651907, 2.825996, 6.210713], [5.651787, 2.825996, 14.491652], [5.651667, 2.825996, 22.772591], [1.192366, 1.631908, 24.549277], [1.192366, 1.631908, 32.724696], [1.192366, 1.631908, 40.900115], [4.018366, 1.194092, 25.083597], [4.018366, 1.194092, 33.259016], [4.018366, 1.194092, 41.434435], [4.018696, 1.194092, 0.26716], [1.632974, 4.457908, 24.549277], [1.632974, 4.457908, 32.724696], [1.632974, 4.457908, 40.900115], [4.458974, 4.020092, 25.083597], [4.458974, 4.020092, 33.259016], [4.458974, 4.020092, 41.434435], [4.459304, 4.020092, 0.26716], [0.346882, 0.064715, 26.860292], [0.346882, 0.064715, 35.035711], [0.346882, 0.064715, 43.21113], [2.478458, 2.890715, 26.860292], [2.478458, 2.890715, 35.035711], [2.478458, 2.890715, 43.21113], [1.192366, 1.631908, 29.171306], [1.192366, 1.631908, 37.346725], [1.192366, 1.631908, 45.522144], [4.018366, 1.194092, 28.636987], [4.018366, 1.194092, 36.812406], [4.018366, 1.194092, 44.987825], [1.632974, 4.457908, 29.171306], [1.632974, 4.457908, 37.346725], [1.632974, 4.457908, 45.522144], [4.458974, 4.020092, 28.636987], [4.458974, 4.020092, 36.812406], [4.458974, 4.020092, 44.987825], [5.304458, 5.587285, 22.772582], [5.304458, 5.587285, 30.948001], [5.304458, 5.587285, 39.12342], [5.304458, 5.587285, 47.298839], [3.172882, 2.761285, 30.948001], [3.172882, 2.761285, 39.12342], [3.172882, 2.761285, 47.298839], [5.65167, -0.0, 24.816437], [5.65167, -0.0, 32.991856], [5.65167, -0.0, 41.167275], [2.82567, 2.826, 24.816437], [2.82567, 2.826, 32.991856], [2.82567, 2.826, 41.167275], [2.826, 2.826, 0.0], [5.65167, -0.0, 28.904146], [5.65167, -0.0, 37.079565], [5.65167, -0.0, 45.254984], [2.82567, 2.826, 28.904146], [2.82567, 2.826, 37.079565], [2.82567, 2.826, 45.254984], [2.854573, 5.500614, 26.860292], [2.854573, 5.500614, 35.035711], [2.854573, 5.500614, 43.21113], [5.622767, 2.674614, 26.860292], [5.622767, 2.674614, 35.035711], [5.622767, 2.674614, 43.21113], [2.796767, 0.151386, 22.772582], [2.796767, 0.151386, 30.948001], [2.796767, 0.151386, 39.12342], [2.796767, 0.151386, 47.298839], [0.028573, 2.977386, 30.948001], [0.028573, 2.977386, 39.12342], [0.028573, 2.977386, 47.298839]]}, "structure_after_relaxing_A": {"symbols": ["O", "O", "O", "O", "O", "O", "O", "O", "O", "O", "O", "O", "O", "O", "O", "O", "O", "O", "O", "O", "O", "O", "O", "O", "O", "O", "O", "O", "O", "O", "O", "O", "O", "Hf", "Hf", "Hf", "Ti", "Ti", "Ti", "Ti", "Ti", "Hf", "Hf", "Hf", "Ba", "Ba", "Ba", "Ba", "Ba", "Ba", "Ba", "Ba", "Ba", "Ba", "Ba", "O", "O", "O", "O", "O", "O", "O", "O", "O", "O", "O", "O", "O", "O", "O", "O", "O", "O", "O", "O", "O", "O", "O", "O", "O", "O", "O", "O", "O", "O", "O", "O", "O", "O", "O", "O", "O", "O", "O", "Sn", "Sn", "Sn", "Sn", "Sn", "Sn", "Sn", "Sn", "Sn", "Sn", "Sn", "Sn", "Sn", "Sr", "Sr", "Sr", "Sr", "Sr", "Sr", "Sr", "Sr", "Sr", "Sr", "Sr", "Sr", "Sr"], "cell": [[5.652, 0.0, 0.0], [0.0, 5.652, 0.0], [-0.00033, 0.0, 49.342694]], "positions": [[1.234634, 1.627961, 49.163994], [1.453104, 1.453331, 8.280932], [1.447798, 1.45894, 16.550668], [4.198533, 1.453225, 8.280947], [4.194771, 1.45335, 16.569125], [1.618101, 4.443295, 49.161897], [1.453227, 4.198775, 8.280931], [1.454208, 4.20316, 16.546942], [4.198656, 4.198669, 8.280946], [4.199858, 4.197316, 16.566999], [0.070049, 0.006123, 2.126978], [5.65187, 7e-06, 10.391927], [5.677528, -0.002485, 18.670965], [2.747855, 2.83695, 2.081273], [2.82583, 2.826007, 10.310421], [2.793987, 2.83236, 18.580068], [1.392027, 1.350824, 4.189144], [1.372473, 1.372775, 12.421416], [1.402548, 1.343218, 20.75108], [4.293653, 1.385547, 4.136075], [4.279044, 1.372669, 12.421401], [4.295777, 1.39928, 20.639932], [1.353405, 4.258551, 4.190849], [1.372596, 4.279331, 12.421416], [1.361933, 4.278645, 20.756859], [4.264701, 4.290755, 4.137415], [4.279167, 4.279225, 12.421401], [4.2384, 4.318956, 20.663392], [5.638623, 5.652259, 6.18065], [5.651771, 5.651993, 14.45089], [2.83548, 2.825236, 6.266492], [2.82581, 2.825993, 14.532396], [2.929215, 2.773956, 22.751603], [-0.012381, 0.022268, -0.022816], [5.65188, 0.0, 8.280939], [5.65158, 0.001661, 16.563622], [2.82588, 2.826, 8.280939], [2.81954, 2.828676, 16.553265], [5.663541, -0.001736, 4.145297], [5.65182, 0.0, 12.421409], [5.635419, 0.009697, 20.717582], [2.822645, 2.824392, 4.170579], [2.82582, 2.826, 12.421409], [2.826963, 2.834358, 20.680263], [2.832852, -0.01006, 2.118967], [2.825847, 4e-06, 10.351183], [2.824785, 0.0052, 18.626062], [5.645232, 2.817418, 2.120648], [5.651853, 2.826004, 10.351165], [5.647477, 2.830061, 18.621602], [2.827219, 5.650832, 6.226014], [2.825793, 5.651996, 14.491634], [5.650423, 2.825287, 6.226154], [5.651787, 2.825996, 14.491652], [5.660061, 2.848091, 22.718689], [1.189544, 1.625505, 24.724542], [1.192366, 1.631908, 32.724696], [1.195411, 1.629606, 40.891684], [4.012749, 1.162206, 24.955949], [4.018366, 1.194092, 33.259016], [4.021447, 1.196494, 41.423935], [4.033943, 1.233742, 0.081733], [1.686916, 4.491555, 24.597731], [1.632974, 4.457908, 32.724696], [1.631007, 4.455457, 40.890772], [4.473206, 3.998597, 25.012204], [4.458974, 4.020092, 33.259016], [4.45745, 4.022312, 41.423357], [4.442189, 4.045145, 0.080581], [0.289617, 0.018874, 26.863049], [0.346882, 0.064715, 35.035711], [0.342589, 0.061438, 43.18833], [2.538554, 2.897136, 26.866189], [2.478458, 2.890715, 35.035711], [2.485879, 2.890184, 43.189023], [1.183787, 1.639872, 29.139595], [1.192366, 1.631908, 37.346725], [1.178868, 1.644736, 45.468799], [4.007334, 1.179796, 28.644171], [4.018366, 1.194092, 36.812406], [4.008224, 1.177899, 44.98885], [1.642907, 4.464083, 29.159472], [1.632974, 4.457908, 37.346725], [1.650825, 4.471019, 45.474035], [4.477867, 3.998774, 28.676698], [4.458974, 4.020092, 36.812406], [4.473578, 4.004408, 44.990985], [5.497961, 5.65677, 22.708217], [5.312223, 5.594636, 30.950435], [5.304458, 5.587285, 39.12342], [5.397803, 5.614541, 47.262005], [3.166035, 2.754559, 30.951967], [3.172882, 2.761285, 39.12342], [3.113388, 2.77605, 47.253802], [5.67183, -0.022704, 24.80634], [5.65167, 0.0, 32.991856], [5.651272, -0.000256, 41.155405], [2.820947, 2.811346, 24.823713], [2.82567, 2.826, 32.991856], [2.827326, 2.825993, 41.155756], [2.839568, 2.847965, -0.033819], [5.647106, -0.005035, 28.907131], [5.65167, 0.0, 37.079565], [5.660463, -0.003784, 45.222245], [2.833473, 2.826902, 28.910924], [2.82567, 2.826, 37.079565], [2.821271, 2.822778, 45.223469], [2.841079, 5.522948, 26.832437], [2.854573, 5.500614, 35.035711], [2.852466, 5.501271, 43.193132], [5.640455, 2.681891, 26.871507], [5.622767, 2.674614, 35.035711], [5.627253, 2.674942, 43.193058], [2.835752, 0.042104, 22.68217], [2.799663, 0.148853, 30.946543], [2.796767, 0.151386, 39.12342], [2.824549, 0.126086, 47.271799], [0.028714, 2.97449, 30.945683], [0.028573, 2.977386, 39.12342], [0.01357, 2.94721, 47.272246]]}}, "run_times": ["r²SCAN relaxation of a strained layer in the DFT code, 4 runs (20 atoms): 34 to 64 s each on 16 vCPUs (AMD EPYC, Intel Xeon).", "r²SCAN bands and permittivity of a strained layer in the DFT code (20 atoms): 603 s on 16 vCPUs (AMD EPYC).", "r²SCAN, HSE06, dielectric-dependent hybrid and spin–orbit levels of a strained layer in the DFT code, 2 runs (20 atoms): 164 to 294 s each on 16 vCPUs (AMD EPYC, Intel Xeon).", "r²SCAN bands and permittivity of a strained layer in the DFT code (20 atoms): 52 s on 16 vCPUs (AMD EPYC).", "r²SCAN relaxation of the superlattice (120 atoms): 305 s on 16 vCPUs (Intel Xeon)."]}